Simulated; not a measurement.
{"formula": "Ba3Zn3Si2", "space_group": "Cmcm", "property": "relaxed structure and formation energy", "method": {"name": "r²SCAN", "program": "dft", "known_error": "On alloys and other crystals with few anions or none in our tests, it missed measured formation enthalpies by 0.05 eV per atom and volumes by 1.5% on average. Its competing phases and elements may have used any of our builds. Put on one zero, their energies agreed within 0.13 meV per atom in nine of ten, but about one magnetic run in fifty ended in another state."}, "notes": ["A learned potential took the relaxation's first steps, and DFT finished it. No distortion of lower symmetry was looked for, except any that an order of spins or orbitals brings, so the crystal may be unstable against one.", "The hull is built from a list of measured and predicted phases of these elements, in the same method. Most of those were relaxed by a learned potential and then loosely by DFT, which in a few left the potential's cell as it was.", "The states at the Fermi level are averaged over about 0.1 eV.", "A label such as Ba1 counts that element's sites, in the structure's order.", "The formation energy is relative to bcc Ba, hcp Zn and diamond Si.", "Our list of phases has no other structure of this formula, so none was compared."], "values": {"formation_energy_eV_per_atom": -0.349, "energy_above_hull_meV_per_atom": 62, "cohesive_energy_eV_per_atom": 2.83, "band_gap_eV": 0.0, "states_at_fermi_level_per_eV_per_atom": 0.52, "unenhanced_sommerfeld_coefficient_mJ_per_K2_per_mol_of_atoms": 1.23, "density_g_per_cm3": 4.78, "volume_Å3_per_atom": 28.87, "magnetic_order": "none", "dimensions_of_bonding": 3, "is_polar": false, "nearest_neighbours_Å": {"Zn–Si": 2.5, "Ba–Zn": 3.28, "Ba–Si": 3.39}, "neighbours": {"Ba1": "5 Zn (2 at 3.28, 2 at 3.37 and 1 at 3.70 Å), 4 Si at 3.39 Å and 4 Ba at 4.21 Å", "Ba2": "4 Si (2 at 3.46, 1 at 3.48 and 1 at 3.65 Å), 7 Zn (3 at 3.49, 2 at 3.62 and 2 at 3.69 Å) and 2 Ba at 4.21 Å", "Zn1": "2 Si at 2.67 Å (119° apart) and 7 Ba (2 at 3.37, 4 at 3.69 and 1 at 3.70 Å)", "Zn2": "2 Si at 2.50 Å, 1 Zn at 2.62 Å and 6 Ba (1 at 3.28, 3 at 3.49 and 2 at 3.62 Å)", "Si": "3 Zn (2 at 2.50 and 1 at 2.67 Å) and 6 Ba at 3.39 to 3.65 Å"}, "lowest_mixture_of_other_formulas": [{"formula": "BaZnSi", "space_group": "P6_3/mmc", "share_of_atoms": 0.5, "formation_energy_eV_per_atom": -0.468, "structure_is_from": "the Materials Project"}, {"formula": "Ba2Si", "space_group": "Pnma", "share_of_atoms": 0.25, "formation_energy_eV_per_atom": -0.448, "structure_is_from": "the Materials Project"}, {"formula": "BaZn5", "space_group": "Cmcm", "share_of_atoms": 0.25, "formation_energy_eV_per_atom": -0.26, "structure_is_from": "the Materials Project"}], "energy_above_that_mixture_meV_per_atom": 62}, "structure": {"cell": {"a": 4.346, "b": 12.567, "c": 16.914}, "sites": [["Ba", "4c", 0, 0.0357, 0.25], ["Ba", "8f", 0, 0.3441, 0.0909], ["Zn", "4c", 0, 0.7411, 0.25], ["Zn", "8f", 0, 0.0696, 0.0576], ["Si", "8f", 0, 0.3675, 0.6142]], "relaxed_in": "r²SCAN", "before_relaxation": {"source": "a calculated one from the Alexandria database", "space_group": "Cmcm", "cell": {"a": 4.385, "b": 12.637, "c": 16.986}, "sites": [["Ba", "4c", 0, 0.0367, 0.25], ["Ba", "8f", 0, 0.3447, 0.0906], ["Zn", "4c", 0, 0.7438, 0.25], ["Zn", "8f", 0, 0.0714, 0.0575], ["Si", "8f", 0, 0.3649, 0.6139]]}}, "notes_on_the_results": {"notes": ["No lower state came from starting with parallel or opposed spins."]}, "run_times": {"relaxation_and_ground_state": ["The learned potential PET-MAD, first guess at the structure, which DFT may not use (16 atoms): 12 s on 4 vCPUs (Intel Xeon).", "r²SCAN single point, 2 runs (16 atoms): 19 s (96 k-points, light settings) and 30 s (24 k-points, spin-polarised) on 4 vCPUs (Intel Xeon).", "r²SCAN single point, 9 runs: from 13 s (16 atoms, 192 k-points) to 56 s (32 atoms, 48 k-points, spin-polarised, light settings) on 16 vCPUs, summing to 3.4 min.", "r²SCAN relaxation (16 atoms, 96 k-points, 6 steps): 20 s on 16 vCPUs (Intel Xeon).", "r²SCAN single point with band energies (16 atoms, 120 k-points, bands at 112 k-points): 13 s on 16 vCPUs (AMD EPYC).", "Together these used 68 vCPU-minutes."]}}